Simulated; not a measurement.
{"material": "amorphous MgSiO₃ on monolayer WSe₂", "family": "amorphous insulators on monolayer channels", "design": {"channel": "WSe2", "host": "Mg", "guest": "Si", "share": 0.5, "nitrogen": 0}, "what": "one periodic stack of amorphous MgSiO₃ and monolayer WSe₂, with two interfaces", "formula": "Mg29W12H8O91Se24Si29", "method": "A stack is periodic, with one perfect trigonal prismatic sheet of 12 formula units between the two faces of a film of the insulator. The film was melted and quenched alone by the learned potential PET-MAD, with every mass set to 25 u, and four hydrogens on each face, which extra anions balance (two H₂O in an oxide). Restraints kept it within 21 Å, the anions apart, and each hydrogen on an anion near its face. That potential, with D3's dispersion, laid the sheet on the film and set the stack's height. Then r²SCAN+rVV10 relaxed its atoms for up to about eight steps at Γ, and r²SCAN at one other k-point lined up the sheet and the film's middle by the potentials at their atoms. The insulator's edges are medians over 6 cells of the glass alone, which PET-MAD quenched and r²SCAN relaxed. They are from PBE0 with 1/ε∞ of exact exchange, in one snapshot of PET-MAD's zero-point and 300 K vibrations. The sheet is cut from the 2H crystal, as r²SCAN+rVV10 relaxes that. Its edges are the free sheet's in HSE06, each moved as spin–orbit coupling moves r²SCAN's. The code is our DFT code, but for the crystal, the spin–orbit shifts and the glass's ε∞, which are VASP's.", "check_against_measurements": {"summary": "This method failed its check, against 20 barriers for holes by photoemission on MoS₂ and WS₂ of one or more layers. A change of insulator was 1.31 eV off (root mean square), where 0.5 was allowed and predicting no change gives 1.28. The values were 1.0 eV off, and the worst, one each of TiO₂ and ZnO, 2.5 eV. Three changes of channel on silica were 0.95 eV off, against 0.57. Six conduction edges by internal photoemission were from 0.4 eV too low to 1.4 eV too high. These figures are from before hydrogen was tethered to the anions in the melt. The channel's gap, which the barrier for electrons subtracts, is unchecked, as are the density, the permittivity and the bonds.", "properties": {}}, "caveats": ["The barriers rest on the dipoles of the film's faces, which the potential and the assumed amount of hydrogen set, and the standard errors leave that out. The potential feels no long-range field, and nothing keeps a film unpolarised. So a stack's barriers are for the film's middle, between faces whose own can differ by 2 eV. An insulator that is grown on a sheet may meet it quite differently, and its screening of the sheet's gap isn't included.", "A stack has a gap if r²SCAN gives it over 0.3 eV at its one k-point. The others are averaged in, and the mean is unsound if they are the majority.", "By our own rule, a cell is partly crystallised if its cations' strongest Bragg peak is over half a perfect crystal's. Glassy ones have 0.15 to 0.4 of it, and some lie between.", "The hybrid's gaps of these glasses can miss those of real films by about 2 eV either way. Silica's is 9.9 eV against a measured 8.9 (Afanas'ev and Stesmans, 2000).", "The quick quench leaves defects in some films, such as molecules of water, or silicon with under four anions."], "against_photoemission": "This very pair wasn't compared. In the check's SiO₂ on multilayer WSe₂, the insulator's conduction edge over the channel's valence edge is 0.41 eV below one group's measured value. This design may miss by another amount.", "this_stack": {"electron_barrier_ev": 2.516, "hole_barrier_ev": 3.58, "r2scan_gap_at_one_k_point_ev": 2.296}, "mean_of_all_stacks": {"electron_barrier_ev": 2.316, "hole_barrier_ev": 3.781, "percent_with_a_gap": 100.0}, "partly_crystallised": false, "strongest_bragg_peak_of_the_cations": 0.179, "closest_pair_across_without_hydrogen": {"atoms": "Se–O", "angstrom": 3.06}, "hydrogens_on_no_anion": 0, "oxygens_with_two_or_more_hydrogens": 0, "silicons_with_under_four_anions": 0, "quench_ps": 15.0, "structure_from_learned_potential": {"lattice_angstrom": [[11.424, 0.0, 0.0], [-5.712, 9.894, 0.0], [0.0, 0.0, 26.377]], "sites_fractional": [["W", 0.1597, 0.6623, 0.0556], ["Se", 0.8267, 0.3294, 0.993], ["Se", 0.8266, 0.3292, 0.1186], ["W", 0.3252, 0.9944, 0.0554], ["Se", 0.9933, 0.6619, 0.9924], ["Se", 0.993, 0.6631, 0.1185], ["W", 0.1595, 0.1622, 0.0552], ["Se", 0.8263, 0.8294, 0.9929], ["Se", 0.827, 0.8293, 0.1187], ["W", 0.326, 0.4958, 0.0558], ["Se", 0.9928, 0.1624, 0.9923], ["Se", 0.9937, 0.1624, 0.1188], ["W", 0.4925, 0.8286, 0.056], ["Se", 0.1587, 0.4945, 0.9933], ["Se", 0.1587, 0.495, 0.1185], ["W", 0.4921, 0.3295, 0.0558], ["Se", 0.1603, 0.9957, 0.9916], ["Se", 0.1593, 0.9958, 0.1185], ["W", 0.6591, 0.6634, 0.0557], ["Se", 0.3267, 0.3299, 0.9924], ["Se", 0.3256, 0.3287, 0.1187], ["W", 0.8272, 0.9961, 0.0561], ["Se", 0.4921, 0.6625, 0.9926], ["Se", 0.4926, 0.6625, 0.1189], ["W", 0.6599, 0.1623, 0.0563], ["Se", 0.3265, 0.828, 0.9924], ["Se", 0.326, 0.829, 0.1188], ["W", 0.827, 0.4963, 0.0556], ["Se", 0.4921, 0.1627, 0.9937], ["Se", 0.4919, 0.162, 0.1185], ["W", 0.9937, 0.8295, 0.0551], ["Se", 0.6596, 0.496, 0.9928], ["Se", 0.6597, 0.4971, 0.118], ["W", 0.9925, 0.328, 0.0557], ["Se", 0.6599, 0.995, 0.9938], ["Se", 0.6598, 0.9955, 0.1191], ["O", 0.5969, 0.0789, 0.8075], ["O", 0.376, 0.2585, 0.4605], ["O", 0.4298, 0.256, 0.565], ["Si", 0.821, 0.9751, 0.7689], ["Si", 0.5941, 0.8083, 0.8455], ["O", 0.1026, 0.1321, 0.5171], ["O", 0.3127, 0.8059, 0.3859], ["Mg", 0.1649, 0.0233, 0.3186], ["O", 0.73, 0.8194, 0.8742], ["Mg", 0.2893, 0.2152, 0.7888], ["O", 0.2243, 0.2618, 0.7262], ["O", 0.4205, 0.8244, 0.7379], ["O", 0.9812, 0.7227, 0.4323], ["O", 0.4611, 0.0992, 0.3848], ["O", 0.1526, 0.5679, 0.4683], ["O", 0.5911, 0.2135, 0.4968], ["Mg", 0.0657, 0.2752, 0.5591], ["Si", 0.6149, 0.0859, 0.4798], ["Si", 0.0902, 0.4678, 0.8437], ["Si", 0.8602, 0.7498, 0.7276], ["O", 0.0245, 0.5622, 0.8251], ["O", 0.5582, 0.6178, 0.602], ["O", 0.6872, 0.0534, 0.5249], ["Mg", 0.228, 0.1322, 0.5729], ["Si", 0.1048, 0.8246, 0.5513], ["O", 0.5133, 0.1058, 0.6864], ["O", 0.1887, 0.9473, 0.5919], ["Mg", 0.4939, 0.2782, 0.3573], ["Mg", 0.9529, 0.1455, 0.6639], ["O", 0.0503, 0.338, 0.6823], ["Mg", 0.4041, 0.8906, 0.5394], ["Si", 0.5602, 0.6233, 0.3974], ["Si", 0.9432, 0.3882, 0.3188], ["O", 0.0153, 0.8046, 0.8661], ["Mg", 0.5971, 0.3861, 0.7885], ["O", 0.8689, 0.3291, 0.3727], ["O", 0.4109, 0.7268, 0.5604], ["O", 0.9679, 0.9595, 0.4393], ["O", 0.0994, 0.5069, 0.3254], ["Si", 0.7117, 0.3897, 0.2751], ["Mg", 0.2507, 0.5655, 0.5326], ["O", 0.131, 0.2662, 0.3976], ["O", 0.7302, 0.7736, 0.3037], ["Si", 0.1991, 0.2672, 0.3442], ["Si", 0.5003, 0.5473, 0.8035], ["O", 0.2236, 0.527, 0.2357], ["O", 0.5145, 0.7395, 0.3955], ["O", 0.5092, 0.9356, 0.3368], ["O", 0.2687, 0.4037, 0.5337], ["Mg", 0.8371, 0.7388, 0.8323], ["O", 0.7101, 0.142, 0.4299], ["O", 0.0417, 0.4465, 0.5523], ["O", 0.5331, 0.8892, 0.8743], ["O", 0.1566, 0.4113, 0.8024], ["O", 0.7644, 0.3872, 0.8064], ["O", 0.8163, 0.0085, 0.7108], ["O", 0.9925, 0.2957, 0.476], ["Mg", 0.449, 0.4414, 0.5667], ["Si", 0.4282, 0.7781, 0.3588], ["O", 0.9693, 0.3255, 0.8661], ["Mg", 0.7961, 0.6083, 0.4622], ["O", 0.0059, 0.8912, 0.3547], ["O", 0.2591, 0.4069, 0.313], ["O", 0.1565, 0.1215, 0.8396], ["Si", 0.262, 0.2599, 0.6672], ["O", 0.6325, 0.2693, 0.3159], ["Si", 0.5568, 0.2257, 0.5609], ["O", 0.3676, 0.9965, 0.8663], ["O", 0.5694, 0.3758, 0.7103], ["O", 0.9949, 0.5355, 0.6474], ["O", 0.8873, 0.1316, 0.5932], ["O", 0.2156, 0.8125, 0.5168], ["O", 0.6571, 0.8867, 0.5974], ["O", 0.716, 0.6998, 0.4152], ["Mg", 0.4804, 0.014, 0.751], ["Si", 0.3733, 0.958, 0.3546], ["O", 0.536, 0.5502, 0.3423], ["O", 0.8807, 0.4638, 0.4805], ["O", 0.8819, 0.8676, 0.773], ["O", 0.4542, 0.5705, 0.7465], ["Si", 0.523, 0.7361, 0.6012], ["O", 0.9348, 0.2585, 0.2885], ["O", 0.697, 0.3357, 0.5847], ["O", 0.5377, 0.5933, 0.2409], ["O", 0.8496, 0.006, 0.2554], ["O", 0.21, 0.586, 0.7042], ["O", 0.4764, 0.6506, 0.8415], ["Mg", 0.82, 0.8627, 0.3669], ["O", 0.6581, 0.8628, 0.7885], ["Mg", 0.6631, 0.1279, 0.3553], ["O", 0.8744, 0.0981, 0.808], ["O", 0.3715, 0.4066, 0.647], ["Si", 0.6302, 0.618, 0.2914], ["O", 0.8732, 0.4489, 0.2828], ["O", 0.4225, 0.1653, 0.7642], ["Mg", 0.9288, 0.2072, 0.4108], ["Si", 0.5174, 0.0239, 0.8608], ["Mg", 0.7855, 0.2243, 0.8325], ["O", 0.9975, 0.685, 0.5769], ["Si", 0.9207, 0.1126, 0.3006], ["Si", 0.4719, 0.2143, 0.7056], ["O", 0.3624, 0.6714, 0.3135], ["O", 0.4629, 0.9657, 0.4717], ["O", 0.6614, 0.3271, 0.2187], ["Mg", 0.0639, 0.7332, 0.6473], ["Mg", 0.2465, 0.4434, 0.7371], ["Si", 0.0111, 0.4433, 0.4905], ["O", 0.0136, 0.8696, 0.5187], ["Mg", 0.1865, 0.9823, 0.8664], ["O", 0.949, 0.4541, 0.7383], ["O", 0.2023, 0.9482, 0.4243], ["O", 0.6103, 0.4886, 0.5039], ["O", 0.3376, 0.1657, 0.6673], ["O", 0.8818, 0.6429, 0.7684], ["O", 0.2071, 0.5671, 0.8837], ["O", 0.6426, 0.1534, 0.893], ["Si", 0.9803, 0.9832, 0.5009], ["O", 0.7083, 0.6944, 0.7064], ["Si", 0.9014, 0.5135, 0.7838], ["Mg", 0.5529, 0.5263, 0.6767], ["O", 0.2817, 0.9528, 0.3099], ["O", 0.9786, 0.8024, 0.6885], ["O", 0.4802, 0.0634, 0.5768], ["Mg", 0.0535, 0.2151, 0.8357], ["O", 0.1375, 0.1851, 0.627], ["Mg", 0.8918, 0.4771, 0.5828], ["O", 0.6926, 0.5194, 0.2822], ["Mg", 0.3583, 0.008, 0.6355], ["O", 0.3042, 0.213, 0.3438], ["Mg", 0.1704, 0.7428, 0.4458], ["Si", 0.2342, 0.5276, 0.297], ["Mg", 0.376, 0.0844, 0.4526], ["Mg", 0.5753, 0.767, 0.7229], ["O", 0.617, 0.3929, 0.4146], ["O", 0.8403, 0.0581, 0.3547], ["O", 0.0788, 0.1446, 0.3071], ["O", 0.4262, 0.3881, 0.8145], ["Si", 0.7692, 0.0081, 0.5624], ["Si", 0.0423, 0.8771, 0.4128], ["Si", 0.3325, 0.7414, 0.6895], ["Si", 0.0429, 0.4717, 0.6897], ["Mg", 0.7513, 0.3373, 0.4328], ["O", 0.2676, 0.814, 0.6573], ["Si", 0.516, 0.4033, 0.4573], ["O", 0.6569, 0.5884, 0.8106], ["O", 0.457, 0.7317, 0.6589], ["O", 0.4557, 0.4994, 0.4336], ["O", 0.8357, 0.9475, 0.5229], ["Mg", 0.2184, 0.2986, 0.4678], ["H", 0.7962, 0.91, 0.267], ["H", 0.6593, 0.3896, 0.1946], ["H", 0.1869, 0.5783, 0.2206], ["H", 0.4913, 0.6438, 0.2386], ["H", 0.2983, 0.5948, 0.873], ["H", 0.7413, 0.8308, 0.9107], ["H", 0.6411, 0.1648, 0.9291], ["H", 0.0352, 0.7316, 0.8662]]}, "structure_after_r2scan": {"lattice_angstrom": [[11.424, 0.0, 0.0], [-5.712, 9.894, 0.0], [0.0, 0.0, 26.377]], "sites_fractional": [["W", 0.1237, 0.6523, 0.0584], ["Se", 0.7921, 0.3201, 0.9964], ["Se", 0.7903, 0.3189, 0.1229], ["W", 0.2913, 0.9852, 0.0585], ["Se", 0.9574, 0.6519, 0.995], ["Se", 0.9578, 0.6527, 0.1223], ["W", 0.1242, 0.1528, 0.0588], ["Se", 0.7911, 0.8199, 0.9963], ["Se", 0.791, 0.8177, 0.1225], ["W", 0.2908, 0.4854, 0.0587], ["Se", 0.957, 0.1521, 0.9956], ["Se", 0.9584, 0.1523, 0.1231], ["W", 0.4567, 0.8186, 0.0588], ["Se", 0.1223, 0.4834, 0.9959], ["Se", 0.1232, 0.4858, 0.1217], ["W", 0.4567, 0.3185, 0.0587], ["Se", 0.1249, 0.9862, 0.9953], ["Se", 0.1245, 0.9856, 0.1218], ["W", 0.6237, 0.6525, 0.0586], ["Se", 0.2905, 0.319, 0.9952], ["Se", 0.2906, 0.3188, 0.1223], ["W", 0.7919, 0.9861, 0.0598], ["Se", 0.4569, 0.6523, 0.9951], ["Se", 0.4581, 0.6529, 0.1218], ["W", 0.6241, 0.1525, 0.0594], ["Se", 0.2907, 0.8183, 0.9948], ["Se", 0.2903, 0.8187, 0.122], ["W", 0.7916, 0.4861, 0.059], ["Se", 0.4573, 0.1525, 0.9956], ["Se", 0.4566, 0.1517, 0.1222], ["W", 0.9579, 0.8186, 0.0586], ["Se", 0.6243, 0.4853, 0.9955], ["Se", 0.6241, 0.4863, 0.1213], ["W", 0.9565, 0.3175, 0.0595], ["Se", 0.6251, 0.9851, 0.9967], ["Se", 0.6238, 0.9852, 0.1227], ["O", 0.6104, 0.0842, 0.8079], ["O", 0.3805, 0.2537, 0.459], ["O", 0.4339, 0.2595, 0.5653], ["Si", 0.832, 0.9802, 0.7689], ["Si", 0.6045, 0.8139, 0.845], ["O", 0.1065, 0.1349, 0.5153], ["O", 0.3108, 0.7987, 0.3845], ["Mg", 0.1669, 0.0154, 0.3177], ["O", 0.7397, 0.8248, 0.8739], ["Mg", 0.303, 0.2205, 0.7889], ["O", 0.2381, 0.269, 0.7271], ["O", 0.4331, 0.8305, 0.7375], ["O", 0.9827, 0.723, 0.4326], ["O", 0.4605, 0.0895, 0.3844], ["O", 0.1569, 0.5724, 0.4676], ["O", 0.5866, 0.2151, 0.496], ["Mg", 0.0636, 0.2777, 0.5524], ["Si", 0.6306, 0.1035, 0.4774], ["Si", 0.1017, 0.4727, 0.8451], ["Si", 0.8714, 0.7544, 0.728], ["O", 0.0369, 0.5679, 0.8264], ["O", 0.5651, 0.6253, 0.6], ["O", 0.7143, 0.0835, 0.522], ["Mg", 0.2317, 0.1365, 0.5722], ["Si", 0.114, 0.8319, 0.5499], ["O", 0.5277, 0.1122, 0.6859], ["O", 0.1958, 0.9523, 0.5915], ["Mg", 0.494, 0.2668, 0.3596], ["Mg", 0.9649, 0.1515, 0.6629], ["O", 0.0618, 0.3442, 0.6829], ["Mg", 0.4153, 0.8964, 0.5371], ["Si", 0.5595, 0.6204, 0.4004], ["Si", 0.9546, 0.3839, 0.3056], ["O", 0.0251, 0.8096, 0.8672], ["Mg", 0.6087, 0.3904, 0.7885], ["O", 0.9047, 0.3461, 0.3639], ["O", 0.4109, 0.7281, 0.5599], ["O", 0.9709, 0.9604, 0.4379], ["O", 0.1082, 0.5093, 0.3017], ["Si", 0.7133, 0.391, 0.2809], ["Mg", 0.2515, 0.5666, 0.532], ["O", 0.1407, 0.2664, 0.3958], ["O", 0.7291, 0.7734, 0.3068], ["Si", 0.2049, 0.2621, 0.3422], ["Si", 0.512, 0.5534, 0.8031], ["O", 0.2865, 0.5331, 0.2287], ["O", 0.5105, 0.7343, 0.3987], ["O", 0.509, 0.9262, 0.3361], ["O", 0.2698, 0.4046, 0.5333], ["Mg", 0.8473, 0.7443, 0.8334], ["O", 0.723, 0.162, 0.426], ["O", 0.0371, 0.4467, 0.549], ["O", 0.5437, 0.8946, 0.8743], ["O", 0.1686, 0.4187, 0.803], ["O", 0.7773, 0.3933, 0.8067], ["O", 0.8284, 0.0143, 0.7106], ["O", 0.0028, 0.3006, 0.4731], ["Mg", 0.4502, 0.4444, 0.5678], ["Si", 0.4276, 0.7699, 0.359], ["O", 0.98, 0.3298, 0.8668], ["Mg", 0.7984, 0.6034, 0.4633], ["O", 0.005, 0.887, 0.354], ["O", 0.2621, 0.3994, 0.3102], ["O", 0.1683, 0.1267, 0.8392], ["Si", 0.2734, 0.2633, 0.668], ["O", 0.6492, 0.2693, 0.3226], ["Si", 0.5613, 0.2296, 0.5596], ["O", 0.3774, 0.0007, 0.8651], ["O", 0.5843, 0.3833, 0.7095], ["O", 0.0085, 0.5418, 0.6467], ["O", 0.8977, 0.1354, 0.5922], ["O", 0.2274, 0.8281, 0.5139], ["O", 0.6572, 0.8961, 0.5925], ["O", 0.7162, 0.6992, 0.4172], ["Mg", 0.4954, 0.0207, 0.7508], ["Si", 0.3734, 0.9505, 0.3535], ["O", 0.5347, 0.5504, 0.3447], ["O", 0.8831, 0.4615, 0.4711], ["O", 0.8926, 0.8726, 0.7731], ["O", 0.4666, 0.5763, 0.7459], ["Si", 0.5282, 0.7424, 0.5992], ["O", 0.9424, 0.2491, 0.2792], ["O", 0.7027, 0.3393, 0.5833], ["O", 0.5664, 0.5626, 0.2437], ["O", 0.8551, 0.9945, 0.2538], ["O", 0.2228, 0.593, 0.7039], ["O", 0.4867, 0.6564, 0.8407], ["Mg", 0.8218, 0.8632, 0.3693], ["O", 0.6691, 0.8687, 0.788], ["Mg", 0.6658, 0.111, 0.3541], ["O", 0.8857, 0.1024, 0.8083], ["O", 0.3812, 0.4106, 0.6468], ["Si", 0.6442, 0.6146, 0.2982], ["O", 0.8667, 0.4263, 0.2702], ["O", 0.44, 0.1747, 0.7644], ["Mg", 0.9435, 0.2178, 0.4068], ["Si", 0.5278, 0.0289, 0.8606], ["Mg", 0.7967, 0.23, 0.8333], ["O", 0.0103, 0.6896, 0.5749], ["Si", 0.9248, 0.1059, 0.2974], ["Si", 0.4876, 0.2215, 0.7053], ["O", 0.3687, 0.664, 0.3138], ["O", 0.4844, 0.9708, 0.47], ["O", 0.6162, 0.3473, 0.2309], ["Mg", 0.0758, 0.7402, 0.6461], ["Mg", 0.2583, 0.4496, 0.7375], ["Si", 0.0124, 0.4452, 0.4867], ["O", 0.0188, 0.8739, 0.5183], ["Mg", 0.1963, 0.9846, 0.8637], ["O", 0.9633, 0.4648, 0.7383], ["O", 0.2051, 0.9469, 0.4216], ["O", 0.6172, 0.4859, 0.5036], ["O", 0.3514, 0.1717, 0.6684], ["O", 0.8937, 0.6492, 0.7695], ["O", 0.2171, 0.5669, 0.8866], ["O", 0.649, 0.1578, 0.8938], ["Si", 0.984, 0.9858, 0.4995], ["O", 0.7201, 0.7006, 0.7061], ["Si", 0.9146, 0.5204, 0.7846], ["Mg", 0.5624, 0.5321, 0.6772], ["O", 0.2847, 0.9466, 0.3079], ["O", 0.9905, 0.8063, 0.6891], ["O", 0.488, 0.0673, 0.576], ["Mg", 0.066, 0.221, 0.835], ["O", 0.147, 0.1843, 0.6293], ["Mg", 0.8976, 0.4797, 0.5844], ["O", 0.7244, 0.5298, 0.3018], ["Mg", 0.3691, 0.015, 0.6351], ["O", 0.3088, 0.2067, 0.3417], ["Mg", 0.1717, 0.7437, 0.445], ["Si", 0.2531, 0.5252, 0.2888], ["Mg", 0.3802, 0.0779, 0.4534], ["Mg", 0.5867, 0.7735, 0.7223], ["O", 0.62, 0.393, 0.4125], ["O", 0.8413, 0.0622, 0.3518], ["O", 0.0813, 0.1376, 0.3071], ["O", 0.4378, 0.3943, 0.8142], ["Si", 0.777, 0.0181, 0.5599], ["Si", 0.0443, 0.8762, 0.4119], ["Si", 0.3441, 0.7487, 0.6892], ["Si", 0.0559, 0.479, 0.6898], ["Mg", 0.7736, 0.357, 0.4136], ["O", 0.2784, 0.8211, 0.6574], ["Si", 0.522, 0.3983, 0.4577], ["O", 0.6685, 0.595, 0.8104], ["O", 0.4678, 0.7394, 0.6578], ["O", 0.4574, 0.4945, 0.4362], ["O", 0.8393, 0.9517, 0.521], ["Mg", 0.2302, 0.3031, 0.4659], ["H", 0.7991, 0.9, 0.2667], ["H", 0.5879, 0.4136, 0.2246], ["H", 0.2396, 0.5596, 0.2053], ["H", 0.5015, 0.5884, 0.2336], ["H", 0.3088, 0.6004, 0.8749], ["H", 0.7493, 0.8376, 0.9104], ["H", 0.6423, 0.1756, 0.9289], ["H", 0.0446, 0.7362, 0.8677]]}, "definitions": "The barrier for holes is the channel's valence edge less the insulator's, and that for electrons is the insulator's conduction edge less the channel's. By our own rule, the glass's valence edge passes over one filled level for every 20 anions, which in oxides usually puts it 0.2 to 0.7 eV under the highest, and with nitrogen can put it further. Its conduction edge passes over up to as many empty levels that are spread over fewer than ten atoms.", "run_times": ["r²SCAN and HSE06 on the channel in our DFT code, 2 runs (3 to 12 atoms): 24 to 45 s each on 16 vCPUs (AMD EPYC, Intel Xeon).", "melt, quench and vibrations of the glass with PET-MAD, 6 runs (120 atoms): 3,242 to 4,259 s each on 4 vCPUs (AMD EPYC).", "r²SCAN relaxation of the glass in our DFT code, 6 runs (120 atoms): 161 to 710 s each on 16 vCPUs (Intel Xeon).", "levels of the glass in our DFT code, once with HSE06 and twice with dielectric-dependent PBE0, 6 runs (120 atoms): 285 to 844 s each on 16 vCPUs (AMD EPYC, Intel Xeon).", "melt and quench of the film with PET-MAD, 16 runs (157 atoms): 1,236 to 3,500 s each on 4 vCPUs (AMD EPYC, Intel Xeon).", "relaxation of the sheet on the film with PET-MAD and D3, 16 runs (193 atoms): 312 to 792 s each on 4 vCPUs (AMD EPYC, Intel Xeon).", "r²SCAN+rVV10 relaxation of the stack in our DFT code, 16 runs (193 atoms): 72 to 167 s each on 16 vCPUs (AMD EPYC, Intel Xeon)."]}